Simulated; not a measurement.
{"formula": "ErMgSn", "space_group": "I4/mmm", "property": "plasma frequency and Fermi velocity", "method": {"name": "r²SCAN", "program": "Our DFT code and BoltzTraP2 26.3.1", "known_error": "In our tests on 28 metals, its plasma frequencies missed the measured ones by 13% in the median and were mostly too high, most of all in the magnets Fe and FeSn, at 1.7 and 2.6 times the measured."}, "notes": ["BoltzTraP2 interpolated the bands from 161 irreducible k-points. The sums over the Fermi surface are at 300 K, without spin–orbit coupling. The plasma frequency is Drude's, unscreened. All electrons are taken to have one mean free path λ, which isn't calculated. Correlations that make electrons heavier are left out.", "The remaining notes are on the crystal's structure and ground state.", "Er is calculated as trivalent, with its 4f electrons held in the core, so their moment and levels are left out. Its PAW file is pslibrary's, regenerated with an added f projector that was set by agreement with VASP.", "The ground state's values with spin–orbit coupling are our DFT code's without it, plus the changes that VASP finds in r²SCAN, since our DFT code can't add it with our PAW files that hold 4f electrons in the core."], "caution": "The crystal's structure or ground state is in some doubt; see the notes after the results.", "values": {"plasma_frequency_eV": 3.09, "rms_fermi_velocity_1e5_m_per_s": 5.38, "resistivity_times_mean_free_path_1e-16_ohm_m2": 29.0, "lowest_plasma_frequency_eV": 2.15, "highest_plasma_frequency_eV": 3.46, "resistivity_times_mean_free_path_along_best_axis_1e-16_ohm_m2": 23.4, "resistivity_times_mean_free_path_along_worst_axis_1e-16_ohm_m2": 55.2}, "structure": {"cell": {"a": 4.354, "c": 15.756}, "sites": [["Er", "4e", 0, 0, 0.1666], ["Mg", "4c", 0, 0.5, 0], ["Sn", "4e", 0, 0, 0.363]], "relaxed_in": "r²SCAN", "starting_structure": "a calculated one from the Materials Project"}, "ground_state": {"method": "r²SCAN", "program": "our DFT code", "energy_above_hull_meV_per_atom": 0, "magnetic_order_without_4f_moments": "none"}, "notes_on_the_results": {"notes": ["The plasma frequency is 3.46 eV in the ab plane and 2.15 along c, with a root mean square of 3.09.", "The resistivity times λ is 23.4 × 10⁻¹⁶ Ω m² in the ab plane and 55.2 along c, with a harmonic mean of 29.0.", "The remaining notes are on the crystal's structure and ground state.", "Learned potentials relaxed some other structures of this formula and put them higher, and DFT didn't calculate them, so one may still be lower."]}, "run_times": {"this_property": ["Our DFT code, r²SCAN single point with band energies, 2 runs (6 atoms, 400 k-points): 13 s (bands at 60 k-points) and 13 s (bands at 161 k-points) on 4 vCPUs (AMD EPYC).", "Our DFT code, r²SCAN single point with band energies (6 atoms, 400 k-points, bands at 320 k-points): 9 s on 16 vCPUs (AMD EPYC).", "BoltzTraP2, band interpolation and Boltzmann transport, 2 runs (6 atoms, 5 bands): 3 s (60 irreducible k-points) and 3 s (161 irreducible k-points) on 4 vCPUs (Intel Xeon).", "Together these used 4.5 vCPU-minutes."]}}